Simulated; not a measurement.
{"formula": "Ti4VZn5", "space_group": "Pmmm", "property": "magnetic moments under pressure", "method": {"name": "r²SCAN, from cells of slightly less and more volume with the shape and atoms relaxed, at 0 K", "program": "dft", "known_error": "In our tests of r²SCAN on three strongly magnetic metals, the net moment's fall with pressure was within 12% of the measured one in two of them, but three times too small in YFe₂, and in 29 crystals whose d ln m/d ln V was 1 or more, another meta-GGA found no magnetic order in half, and typically differed by a factor of two in the rest."}, "notes": ["The remaining notes are on the crystal's structure and ground state.", "r²SCAN can give a metal moments that are too large, or that the real one lacks, and can choose the wrong order."], "caution": "The crystal's structure or ground state is in some doubt; see the notes after the results.", "structure": {"cell": {"a": 2.779, "b": 3.929, "c": 13.777}, "sites": [["Ti", "2q", 0, 0, 0.1956], ["Ti", "2q", 0, 0, 0.3975], ["V", "1a", 0, 0, 0], ["Zn", "1h", 0.5, 0.5, 0.5], ["Zn", "2t", 0.5, 0.5, 0.0948], ["Zn", "2t", 0.5, 0.5, 0.2962]], "relaxed_in": "r²SCAN", "starting_structure": "a calculated one from the Alexandria database"}, "values": {"log_moment_slope_with_log_volume": 1.38, "hydrostatic_bulk_modulus_GPa": 115}, "ground_state": {"method": "r²SCAN", "program": "dft", "energy_above_hull_meV_per_atom": 29, "magnetic_order": "ferrimagnetic"}, "notes_on_the_results": {"notes": ["With 2% less and more volume (steps of 0.02 in ln V), and the shape and atoms relaxed, in the same magnetic order, the pressure changes by +2.41 and −2.20 GPa, which is a bulk modulus of 115 GPa. Each 1% of volume changes a by 0.33%, b by 0.31% and c by 0.36%.", "The integral of the spin density's size, which is 0.57 μB per atom, changes by −2.76% when squeezed and by +2.76% when stretched, so d ln m/d ln V is 1.38. The net moment changes by −0.003 and +0.001 μB per formula unit.", "The remaining notes are on the crystal's structure and ground state.", "The crystal's relaxation began in space group P4/mmm with 10 atoms in the primitive cell, and didn't keep that symmetry.", "Against the structure on which the magnetic orders were first compared, the lowest one's relaxation strains the crystal by up to 19.6%."]}, "run_times": {"this_property": ["r²SCAN relaxation in a fixed cell, 8 runs (20 atoms, 300 k-points, spin-polarised): from 36 s to 1.9 min (both of those: 3 steps) on 16 vCPUs, summing to 11 min."]}}